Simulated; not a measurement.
{"step": "SiH2Cl2* → SiHCl2* + H*", "covered_by": "iPr-amd*, 2 in the cell, or 1.3 a nm²", "abbreviations": {"iPr-amd": "N,N'-diisopropylacetamidinate, C8H17N2"}, "face": "NiSi(111)", "about": "Part of a network of reactions for the thermal atomic layer deposition of NiSi on itself. The slab was cut from the crystal at rev-vdW-DF2's lattice (a = 5.156, b = 3.364, c = 5.600 Å), and is 8.2 Å thick, with its lowest 57% of atoms held and Ni and Si outermost. In rev-vdW-DF2 it had the lowest surface energy, by only 1 to 3%, of 39 endings of 9 low-index faces that aren't polar, each in its smallest cell, at chemical potentials midway between those of the film's equilibria with its two neighbouring solids. In rev-vdW-DF2's tests of this slab with Cl, CO and an adatom, a finer k-mesh than the energies' moved an energy of adsorption by up to 0.01 eV (0.8%), a wider cell (where the site was the same) by 0.009 eV (0.7%), and more held layers by 0.03 eV (2.3%), where the percentages are of those energies' mean size.", "method": "Plane-wave PAW DFT in our DFT code. rev-vdW-DF2 made the structures and vibrations, from starts that learned potentials proposed, and r²SCAN+rVV10, optB88-vdW and RPBE are single points on those structures. optB88-vdW is close kin to rev-vdW-DF2, so their agreement shows little. RPBE has no dispersion, so it binds large fragments too weakly, to the slab and to each other. A star marks what is adsorbed. Energies are electronic, with no zero-point energy unless they say so. PET-MAD ran with D3 dispersion. The slab is Ni56Si64, with its lowest 68 atoms held, in a cell of 1.54 nm² by 25 Å, with a dipole correction. Its k-mesh is 2×2 shifted for structures and 3×3 shifted for energies, which are extrapolated from a Gaussian smearing of 0.2 eV. Each energy had a search for lower electronic states. rev-vdW-DF2's also tested for a magnet, and the other methods have spin only where it found one. In a bond or a structure the slab's atoms are marked (s) and the layer's (l), and z is from the slab's highest atom under the layer alone. Atoms count as bonded within 1.22 times the sum of their covalent radii plus 0.1 Å, and hollows of different stacking aren't told apart. Wavenumbers are with the slab held still, so by the reduced mass the stretch of a bond to one of its atoms is too low, by up to about half where that atom is much the lighter. The layer is held still too, so the stretch of a heavy atom's bond to one of its light atoms can be several times too low. The layer's copies are spectators, and whatever the equation names is added to them. Every structure has that same count, which stay whole on the slab but are arranged anew, and its energy is taken against the layer alone, as its own search arranged it, which needn't be the lowest way. What is added can squeeze the spectators into the rest of a small cell, which can cost more than on a wide face at this coverage. Only a metal atom that is added, bare or in a complex, may bond to spectators, and not if one of its ligands is their like. Any other bond to one counts as another species, and so as another step. Whether such a layer would form, or last at a process's temperature, isn't tested here. Each reactant and product is at its lowest found, in a cell of its own with the whole layer. But SiH2Cl2* was sought by landing the free molecule, so a lower form may lie behind a barrier. A path may pass through such a form, and the values still count from the given one.", "the_layer_alone_in_rev-vdW-DF2": {"copies_by_their_bonds": {"N to 1 Ni; N to 1 Si": 2}}, "search": "The learned potential PET-MAD began 18 scans and 40 guesses with the bonds half made, tried tops in 64 further arrangements of the spectators, and refined the lowest. DFT tried 2 of its lowest paths, and a lower one may exist. Moves between sites, of the spectators too, are taken to be faster than the step.", "known_errors": ["Against 15 barriers of small molecules on Ru, Rh, Ir and NiAl, derived from measurements (three are those of functionals that match molecular beams, one of them RPBE), the mean absolute error was 0.41 eV (46% of the mean size) in rev-vdW-DF2, 0.50 (55%) in r²SCAN+rVV10, 0.35 (39%) in optB88-vdW and 0.16 (18%) in RPBE. On average rev-vdW-DF2 put the 7 from the gas 0.56 eV (77%) too low, the 5 splittings on the surface 0.29 eV (31%) too low and the 3 recombinations 0.28 eV (22%) too high. In rev-vdW-DF2, 29 differences between them of over 0.2 eV (0.87 on average) were 58% off, and 86% had the right sign. So rev-vdW-DF2 missed our pass mark (0.2 eV and 25%, with differences under 50% off and 85% right in sign). RPBE met it. Trends between faces are barely tested. No measured case had a halogen, a precursor or a large ligand, or was on Mo or a silicide.", "That check is of clean faces. Among spectators only two values were checked, water's binding among O on Ru and CO's barrier to burning among O on Rh (with 0.44 of a layer, against the measured 0.5), and the mean absolute error was 0.18 eV (20% of the mean size) in rev-vdW-DF2, 0.33 (37%) in r²SCAN+rVV10, 0.18 (21%) in optB88-vdW and 0.27 (30%) in RPBE. These are too few for a pass.", "A lower arrangement may exist. A fragment that is no step's reactant has seldom had such a start.", "Of 161 random states and tops on covered faces, a search twice as long from another seed found one lower by over 0.1 eV for 29 (18%), by 1.12 eV at most, and only a higher one for 25. It found one for 1 of the 2 that had none.", "In 14 random cases with no spin in the narrower cells, VASP's r²SCAN+rVV10 gave the saddles' heights over their two ends within 0.008 eV of this program's on average (1.0% of their mean size), and 0.04 eV at worst."], "outcome": "The top is a saddle that was converged on DFT's forces, with a negative curvature along its mode. DFT relaxations from its two sides gave the structures before and after it. Those could stop at 0.05 eV/Å, so either may be a shelf and no true minimum. The saddle's mode hardly changes the reacting Si–H distance, so it's mainly another motion, such as a turn, a slide or an approach to the slab.", "top_above_the_reactants_eV": {"covered": {"rev-vdW-DF2": 0.2, "r²SCAN+rVV10": 0.19, "optB88-vdW": 0.22, "RPBE": 0.52, "range": "0.33 eV, 117% of their mean size (0.03 eV without RPBE)"}, "clean": {"rev-vdW-DF2": 0.18, "r²SCAN+rVV10": 0.16, "optB88-vdW": 0.27, "RPBE": 0.28}}, "top_above_the_free_molecule_eV": {"covered": {"rev-vdW-DF2": -0.32, "r²SCAN+rVV10": -0.36, "optB88-vdW": -0.45, "RPBE": 0.83, "range": "1.28 eV, 261% of their mean size (0.13 eV without RPBE)", "signs": "differ, but only by RPBE's"}, "clean": {"rev-vdW-DF2": -0.22, "r²SCAN+rVV10": -0.26, "optB88-vdW": -0.22, "RPBE": 0.48}}, "top_above_the_products_eV": {"covered": {"rev-vdW-DF2": 1.25, "r²SCAN+rVV10": 1.49, "optB88-vdW": 1.24, "RPBE": 1.13, "range": "0.36 eV, 28% of their mean size (0.25 eV without RPBE)"}, "clean": {"rev-vdW-DF2": 1.45, "r²SCAN+rVV10": 1.63, "optB88-vdW": 1.51, "RPBE": 1.48}}, "reaction_energy_eV": {"covered": {"rev-vdW-DF2": -1.05, "r²SCAN+rVV10": -1.3, "optB88-vdW": -1.02, "RPBE": -0.6, "range": "0.70 eV, 71% of their mean size (0.28 eV without RPBE)", "signs": "agree"}, "clean": {"rev-vdW-DF2": -1.27, "r²SCAN+rVV10": -1.47, "optB88-vdW": -1.24, "RPBE": -1.21}}, "rise_of_the_top_from_the_clean_face_eV": {"rev-vdW-DF2": -0.11, "r²SCAN+rVV10": -0.1, "optB88-vdW": -0.23, "RPBE": 0.35, "range": "0.58 eV, 294% of their mean size (0.13 eV without RPBE)", "signs": "differ, but only by RPBE's"}, "rates": {"about": "By transition-state theory, at kT/h over the highest in free energy of the top and the two sides, with no tunnelling, diffusion or count of equivalent paths. Where two fragments meet, a constant is per site, and is to be multiplied by both coverages. The adsorbate's atoms vibrate harmonically on a rigid slab, with imaginary modes and those under 50 cm⁻¹ raised to that, which understates the entropy of what is loosely bound. They leave out the layer's own vibrations and the entropy of its arrangements.", "°C": [200, 300, 400], "forward": {"rev-vdW-DF2_zero_point_change_to_the_top_eV": -0.02, "rev-vdW-DF2_prefactor_over_the_top_at_300_°C_per_s": "3.3e+11", "log10_rate_constant_per_s": {"rev-vdW-DF2": [9.6, 9.9, 10.2], "r²SCAN+rVV10": [9.8, 10.1, 10.3], "optB88-vdW": [9.4, 9.8, 10.0], "RPBE": [6.2, 7.1, 7.8], "range": [3.6, 3.0, 2.5], "range_without_RPBE": [0.4, 0.3, 0.3]}}, "backward": {"rev-vdW-DF2_zero_point_change_to_the_top_eV": 0.0, "rev-vdW-DF2_prefactor_over_the_top_at_300_°C_per_s": "4.3e+12", "log10_rate_constant_per_s": {"rev-vdW-DF2": [-0.7, 1.6, 3.3], "r²SCAN+rVV10": [-3.2, -0.5, 1.5], "optB88-vdW": [-0.6, 1.7, 3.4], "RPBE": [0.6, 2.7, 4.2], "range": [3.8, 3.2, 2.7], "range_without_RPBE": [2.6, 2.2, 1.9]}}, "from_the_gas": {"about": "Of an ideal gas that is trapped at every collision, and then either leaves or takes this step, on 15 sites a nm². It assumes a free way to where the path begins, which may be a ready hole in the layer, so the real chance may be orders of magnitude lower.", "collisions_per_site_and_s_at_10_Pa": [8000.0, 7300.0, 6700.0], "log10_chance_per_collision_if_the_way_in_is_free": {"rev-vdW-DF2": [-1.2, -1.6, -1.9], "r²SCAN+rVV10": [-0.8, -1.3, -1.6], "optB88-vdW": [-0.2, -0.6, -1.0], "RPBE": [-13.5, -11.8, -10.6], "range": [13.3, 11.2, 9.6], "range_without_RPBE": [1.0, 1.0, 0.9]}}}, "in_rev-vdW-DF2": {"apart": {"SiH2Cl2*": "it lies clear of the slab", "SiHCl2*": "Si to 1 Si", "H*": "H to 1 Si"}, "along_the_path": {"before": {"eV_against_the_top_on_the_structures_mesh": -0.14, "parting_Si2–H4_Å": 1.48, "bonded": "it lies clear of the slab"}, "top": {"eV_against_the_top_on_the_structures_mesh": 0.0, "parting_Si2–H4_Å": 1.53, "bonded": "Si to 1 Ni; H to 1 Ni"}, "after": {"eV_against_the_top_on_the_structures_mesh": -0.59, "parting_Si2–H4_Å": 2.79, "bonded": "Si to 1 Ni and 2 Si; H to 1 Ni and 1 Si"}}, "at_the_top": {"bonds_to_the_slab_Å": {"Si2–Ni(s)": [2.84], "H4–Ni(s)": [1.79]}, "own_bonds_Å": {"Cl1–Si2": 2.08, "Si2–H3": 1.48, "Si2–H4": 1.53, "Si2–Cl5": 2.11}, "bader_charge_e": -0.15, "bader_charges_e": {"Cl1": -0.76, "Si2": 2.6, "H3": -0.64, "H4": -0.61, "Cl5": -0.75}, "work_function_eV": {"the_layer_alone": 3.34, "with_it": 3.6}, "wavenumbers_cm-1": "45i 32 60 82 92 160 206 426 501 628 687 718 959 1766 2189", "to_the_nearest_spectators_Å": ["Cl5–H(l) 2.72", "Cl1–H(l) 3.09"], "structure_Å": "Cl1 0.00 0.00 3.27; Si2 1.52 1.24 2.57; H3 0.95 2.59 2.36; H4 2.33 0.43 1.56; Cl5 2.90 1.48 4.15; Ni(s) 2.09 0.79 -0.17; H(l) 2.26 4.09 3.76; H(l) -2.89 1.11 3.27"}}, "notes": ["Some of the clean face's values are from a cell of another width.", "In RPBE the reactant lies above the free molecule at this structure, so barriers and rates from that state mean little there."], "run_times": ["a search for a fragment's layers with the learned potential PET-MAD (228 atoms): 4,192 s on 16 vCPUs (AMD EPYC).", "anneals by molecular dynamics, and relaxations with a learned potential, and not DFT (174 atoms): 88 s on one shared H100.", "relaxations with a learned potential, and not DFT (174 atoms): 2 s on one shared H100.", "rev-vdW-DF2 relaxation of a slab in our DFT code, 4 runs (174 atoms): 318 to 653 s each on 16 vCPUs (AMD EPYC).", "rev-vdW-DF2 single point on a slab in our DFT code, with a search for lower electronic states, 4 runs (174 to 179 atoms): 63 to 1,971 s each on 16 vCPUs (AMD EPYC, Intel Xeon).", "a search for a fragment's poses with the learned potential PET-MAD (125 atoms): 690 s on 16 vCPUs (AMD EPYC).", "a search for a step's saddles with the learned potential PET-MAD, 2 runs (125 to 179 atoms): 2,945 to 6,322 s each on 16 vCPUs (AMD EPYC, Intel Xeon).", "a search for a fragment's poses among spectators with the learned potential PET-MAD (179 atoms): 795 s on 16 vCPUs (AMD EPYC).", "rev-vdW-DF2 search for a saddle and its ends in our DFT code, with the learned potential PET-MAD choosing the steps (179 atoms): 1,885 s on 16 vCPUs (Intel Xeon).", "r²SCAN+rVV10 single point on a slab in our DFT code, with a search for lower electronic states, 2 runs (174 to 179 atoms): 299 to 354 s each on 16 vCPUs (AMD EPYC).", "optB88-vdW single point on a slab in our DFT code, with a search for lower electronic states, 2 runs (174 to 179 atoms): 148 to 195 s each on 16 vCPUs (AMD EPYC, Intel Xeon).", "RPBE single point on a slab in our DFT code, with a search for lower electronic states, 2 runs (174 to 179 atoms): 218 to 225 s each on 16 vCPUs (Intel Xeon).", "rev-vdW-DF2 force constants of an adsorbate by finite differences in our DFT code (179 atoms): 936 s on 16 vCPUs (AMD EPYC)."]}